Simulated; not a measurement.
{"formula": "SrNiOS", "space_group": "P4/nmm", "property": "magnetic ground state among collinear orders", "method": {"name": "r²SCAN", "program": "dft", "known_error": "On insulators without a U in our tests, it told rightly whether a magnet has a net moment or is an antiferromagnet in 124 of 135, missed measured ordered moments by 0.4 μB on average, and gave an order to 9 of 22 that really have none. Its competing phases and elements may have used one too. Put on one zero, their energies agreed within 0.13 meV per atom in nine of ten, but about one magnetic run in fifty ended in another state."}, "notes": ["The moments are spins alone, and a site's is that within a sphere whose radius is about 0.4 of its atom's shortest bond."], "caution": "Some of these results are doubtful; see the notes after them.", "structure": {"origin_choice": 2, "cell": {"a": 4.04, "c": 8.425}, "sites": [["Sr", "2c", 0.25, 0.25, 0.2977], ["Ni", "2c", 0.25, 0.25, 0.9361], ["O", "2a", 0.75, 0.25, 0], ["S", "2c", 0.25, 0.25, 0.6596]], "relaxed_in": "r²SCAN", "starting_structure": "a calculated one from the Open Quantum Materials Database"}, "values": {"magnetic_order": "antiferromagnetic", "kind_of_order_is_decided_in_this_method": true, "net_moment_μB_per_formula_unit": 0.0, "site_moments_μB": {"Ni": [1.51, -1.51], "S": [0.06, -0.06]}, "list_of_orders": [{"order": "the ground state's order (spins opposed in half of the Ni–Ni pairs at 3.06 Å, all at 4.04 Å and half at 7.88 Å)", "energy_meV_per_magnetic_atom": -23}, {"order": "spins opposed in half of the Ni–Ni pairs at 3.06 Å, half at 4.04 Å and half at 7.88 Å", "energy_meV_per_magnetic_atom": -17.7}, {"order": "spins opposed in 1/4 of the Ni–Ni pairs at 3.06 Å, half at 4.04 Å and 1/4 at 7.88 Å", "energy_meV_per_magnetic_atom": -16.1}, {"order": "spins opposed in none of the Ni–Ni pairs at 3.06 Å, none at 4.04 Å and all at 7.88 Å", "energy_meV_per_magnetic_atom": -5.1}, {"order": "parallel spins", "energy_meV_per_magnetic_atom": 0}]}, "ground_state": {"method": "r²SCAN", "program": "dft", "energy_above_hull_meV_per_atom": 210}, "notes_on_the_results": {"notes": ["By their coarse meshes of k-points, the list's energies can be several meV off.", "Spins are opposed in half of the Ni–Ni pairs at 3.05 Å and in all at 4.04 Å. The spins form alternating (110) layers, 2.9 Å apart. The pairs that O bridges at over 140° are Ni–O–Ni at 4.04 Å (150°), all opposed.", "This is the lowest state found from eight collinear starts. The list's distances and energies, per Ni, are from rougher runs with fewer k-points, on the structure relaxed from parallel spins. With the two compared states relaxed and with the full k-points, this state lies 23 meV per Ni below parallel spins. The list leaves out further states, from +1.4 up.", "Without a U, the gap in r²SCAN of a compound with moments on an open d shell can be several times too narrow."]}}